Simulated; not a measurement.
{"formula": "FeOF3", "space_group": "P-1", "property": "magnetocrystalline anisotropy and orbital moments", "method": {"name": "r²SCAN with spin–orbit coupling, in the projected form, by second variation", "program": "dft", "known_error": "On insulators with first-row d³ or high-spin d⁵ ions in our tests, it missed the measured anisotropy by up to 0.35 meV per magnetic atom. On eight of those in the DFT code, second variation missed by up to 0.13 meV, which was half of that crystal's measured value, and gave the wrong sign for one with a tiny anisotropy. r²SCAN has no unique form for spins that can tilt. On 60 random magnets with small cells, in the DFT code but with older PAW data and coarser k-meshes, the spin–orbit part in its multicollinear form, which we trust less, differed from the projected form's by a median of 21%, and had the other sign for 6. In the projected form, second variation came within 10% of self-consistent runs for 56 of the 58 of those that had both."}, "notes": ["These values belong to the calculated collinear order, which may well not be the real one, and another order would have others.", "The anisotropy is for 0 K, and includes the dipolar energy. We haven't tested the orbital moments against measurements.", "An element's sites are numbered as they come in the structure.", "The remaining notes are on the crystal's structure and ground state.", "In our tests on five chlorides and bromides, the gap in r²SCAN with a U was up to 1.5 eV too narrow. We have tested no fluoride, whose gap may be several eV too narrow.", "r²SCAN+U+rVV10 can choose the wrong magnetic order, or give one to a crystal that really has none."], "caution": "Some of these results are doubtful; see the notes after them.", "structure": {"cell": {"a": 3.848, "b": 6.019, "c": 6.687, "alpha": 104.13, "beta": 90.23, "gamma": 90.03}, "sites": [["Fe", "2i", -0.0002, 0.2508, -0.0013], ["O", "2i", 0.496, 0.102, 0.536], ["F", "2i", 0.001, 0.0525, 0.1903], ["F", "2i", 0.0015, 0.5514, 0.1928], ["F", "2i", 0.5001, 0.7487, 0.9981]], "relaxed_in": "r²SCAN+U+rVV10 (U = 2.5 eV on Fe)", "starting_structure": "a calculated one from the Alexandria database"}, "values": {"anisotropy_constant_MJ_per_m3": 0.13, "anisotropy_energy_meV_per_magnetic_atom": 0.059, "easy_axis": "[−0.10 0 1]", "hard_axis": "[1 0.08 0.05]", "direction_is_clear_of_the_known_error": false, "orbital_moments_μB": {"spins along [−0.10 0 1]": {"Fe": 0.013}, "spins along [−0.19 1 0.21]": {"Fe": 0.012}}}, "ground_state": {"method": "r²SCAN+U+rVV10", "program": "dft", "energy_above_hull_meV_per_atom": 64, "magnetic_order": "antiferromagnetic"}, "notes_on_the_results": {"notes": ["In the calculated order, spins are parallel out to 3.00 Å, and opposed in all of the Fe–Fe pairs at 3.02 Å and in all at 3.85 Å. The real crystal's pattern can be another.", "Spin–orbit coupling is added to the collinear state by second variation. In r²SCAN the spin moments within atomic spheres are Fe ±4.00, O ±0.58, F2 ±0.20 μB. This calculation leaves out the U, so its moments and gap differ from the ground state's. The magnetic atoms are taken to be those of Fe. Without spin–orbit coupling, and on a rough k-mesh, the gap is about 1.0 eV.", "The easiest direction comes out as [−0.10 0 1]. Spins along [−0.19 1 0.21] cost 0.059 meV per magnetic atom more, and along [1 0.08 0.05], the hardest, 0.169. The barrier between the first two is K = 0.125 MJ/m³. In our tests on insulators semilocal functionals have missed by as much as this K, so which direction is easiest is in some doubt.", "In meV per magnetic atom, the energy along [−0.19 1 0.21] less that along [−0.10 0 1] is made of +0.079 from spin–orbit coupling in second variation and −0.020 from the dipolar fields between the atoms (without a sample's shape). Half the change in each element's spin–orbit energy is Fe +0.006, O +0.053, F +0.018. That splits what two elements cause together equally between them, and would add up to the first part if second order were exact.", "Orbital moments are means over a site's atoms, projected on orthogonalised (Löwdin) atomic orbitals, in second variation, and positive where parallel to the atom's spin.", "The dipolar part is summed over the spin density of the run without spin–orbit coupling. It leaves out each atom's field on itself, taking an atom to be all the points that lie nearest to it. With touching spheres as the atoms, it would be +0.009 meV per magnetic atom, in place of −0.020.", "In its projected form, r²SCAN sees the spin density only along the direction that is being tested, so a tilt of the spins away from that direction has no exchange field.", "The finest k-mesh has 480 points, with a smearing of 0.05 eV. The directions are compared by their free energies at that smearing. The PAW data and the cutoff, of 627 eV, are the defaults of the DFT code.", "The remaining notes are on the crystal's structure and ground state.", "The crystal's structure is within 0.1 Å of space group P2/m.", "The crystal holds O₂ or O₃ units that are hardly reduced. They gain from oxygen's fitted energy without having reacted, so it looks more stable than it is."]}, "run_times": {"this_property": ["r²SCAN single point, 2 runs (20 atoms, spin-polarised): 23 s (36 k-points) and 30 s (60 k-points) on 8 vCPUs (Intel Xeon).", "NumPy and SciPy, dipolar sum over the spin density: 16 s on 8 vCPUs (Intel Xeon).", "r²SCAN single point with force-theorem magnetic anisotropy, continued from the converged state (20 atoms, 60 k-points, 480-point k-mesh for the non-self-consistent bands, spin-polarised): 9.2 min on 8 vCPUs (Intel Xeon).", "Together these used 83 vCPU-minutes."]}}